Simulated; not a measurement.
{"formula": "Rb2Ag3Cl8", "space_group": "P4/mmm", "property": "magnetic ground state among collinear orders", "method": {"name": "r²SCAN+rVV10", "program": "dft", "known_error": "On oxides and halides that come out as metals without a U in our tests, it told rightly whether a magnet has a net moment or is an antiferromagnet in 25 of 44, and gave moments to 32 of 38 that have no magnetic order. Its competing phases and elements may have used any of our builds. Put on one zero, their energies agreed within 0.13 meV per atom in nine of ten, but about one magnetic run in fifty ended in another state."}, "caution": "Some of these results are doubtful; see the notes after them.", "structure": {"cell": {"a": 4.953, "c": 13.661}, "sites": [["Rb", "2g", 0, 0, 0.1925], ["Ag", "1c", 0.5, 0.5, 0], ["Ag", "2h", 0.5, 0.5, 0.3807], ["Cl", "2f", 0, 0.5, 0], ["Cl", "2h", 0.5, 0.5, 0.1786], ["Cl", "4i", 0, 0.5, 0.3692]], "relaxed_in": "r²SCAN+rVV10", "starting_structure": "a calculated one from the Alexandria database"}, "values": {"magnetic_order": "none", "kind_of_order_is_decided_in_this_method": true, "net_moment_μB_per_formula_unit": 0.0}, "ground_state": {"method": "r²SCAN+rVV10", "program": "dft", "energy_above_hull_meV_per_atom": 49}, "notes_on_the_results": {"notes": ["The crystal's relaxation moved far from the starting structure.", "No lower state came from starting with parallel or opposed spins.", "By the formula's charges, there are holes on its Ag or its anions, which r²SCAN+rVV10 may spread too far. So the real crystal may have moments or a gap, as most other salts with such holes do in our calculations."]}}